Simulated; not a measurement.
{"material": "amorphous Ge₄₄Sb₂₁S₂₃Se₁₂", "nominal_atomic_percent": {"Ge": 44.0, "S": 23.0, "Sb": 21.0, "Se": 12.0}, "how_its_cells_were_made": "A learned potential (a NEP) cooled 6 melts of about 100 atoms (starting temperature 1200 K) at 0.7 K/ps, under 0.3 GPa, and another, PET-MAD, annealed them. VASP, in r²SCAN+rVV10 without spin, then relaxed each glass's atoms and volume at 0 K. The melts were cooled under a load, which was chosen to bring six trial glasses near their measured densities. So fast a quench leaves more disorder than a real glass has, and the composition may really crystallise or unmix.", "cell": "Number 1 of 6. One cell's values scatter about the glass's.", "atoms_in_the_cell": {"Ge": 43, "S": 22, "Sb": 20, "Se": 12}, "structure": {"method": "A learned potential's quench, last relaxed in r²SCAN+rVV10 by our DFT code.", "cubic_cell_side_angstrom": 13.535, "positions_angstrom": {"Ge": [[9.12, 12.57, 1.33], [11.15, 5.98, 3.11], [8.18, 6.54, 0.91], [4.98, 5.15, 0.98], [3.76, 0.12, 0.84], [7.23, 6.1, 8.14], [7.13, 11.67, 4.0], [2.5, 10.42, 7.05], [8.45, 5.99, 10.35], [1.39, 4.69, 0.51], [1.17, 11.23, 5.16], [3.44, 8.58, 4.05], [11.05, 2.77, 9.36], [11.9, 2.2, 5.29], [4.71, 3.27, 9.01], [0.15, 6.72, 6.73], [7.36, 0.25, 9.15], [4.54, 12.48, 12.15], [9.33, 10.08, 0.95], [13.02, 11.31, 0.53], [12.42, 11.03, 6.07], [9.57, 12.85, 9.75], [7.44, 10.39, 7.53], [7.54, 7.39, 12.19], [12.97, 2.88, 3.19], [5.23, 1.37, 11.95], [5.51, 12.16, 9.81], [6.28, 12.31, 6.21], [1.62, 1.66, 2.92], [10.46, 11.96, 11.92], [10.22, 12.47, 6.12], [2.66, 4.29, 11.96], [0.88, 7.59, 11.7], [12.2, 8.51, 5.76], [5.02, 7.51, 12.29], [3.6, 5.62, 6.26], [3.02, 4.97, 2.56], [11.03, 0.19, 2.36], [4.11, 0.05, 6.23], [3.23, 2.25, 10.75], [2.32, 13.32, 4.46], [4.57, 2.38, 6.75], [6.69, 2.41, 10.22]], "S": [[10.25, 0.88, 4.42], [7.65, 0.5, 6.88], [10.41, 5.91, 0.97], [11.45, 8.15, 3.63], [1.68, 1.02, 0.77], [8.92, 13.49, 12.86], [12.33, 2.24, 11.27], [1.14, 6.97, 0.32], [4.84, 5.11, 12.09], [10.93, 0.62, 8.52], [9.2, 10.97, 4.62], [1.54, 9.75, 3.53], [7.14, 4.62, 1.42], [2.05, 7.01, 5.38], [13.42, 0.89, 6.35], [13.24, 5.13, 3.15], [4.68, 7.42, 0.99], [5.17, 1.93, 0.55], [12.56, 12.83, 12.5], [3.53, 2.83, 3.26], [9.5, 10.99, 8.38], [7.88, 4.07, 7.34]], "Sb": [[2.98, 8.81, 10.61], [11.75, 8.96, 0.6], [0.91, 8.87, 8.48], [5.74, 9.83, 2.49], [3.13, 12.64, 8.49], [11.96, 8.82, 11.22], [12.95, 11.29, 8.67], [4.58, 5.96, 8.76], [11.25, 4.42, 6.69], [2.28, 3.35, 5.87], [12.69, 4.48, 12.18], [2.08, 11.4, 11.5], [11.15, 6.26, 10.2], [8.12, 7.98, 6.33], [1.11, 0.75, 10.01], [8.13, 10.03, 12.1], [1.07, 5.39, 10.16], [6.58, 3.43, 5.31], [0.35, 2.74, 8.0], [8.19, 8.44, 2.76]], "Se": [[5.42, 5.73, 4.69], [1.8, 10.67, 0.41], [7.35, 0.01, 2.55], [5.82, 10.63, 13.36], [10.46, 7.86, 7.43], [11.62, 2.26, 1.34], [4.51, 9.53, 6.05], [9.67, 4.91, 4.56], [5.97, 9.86, 9.36], [8.55, 3.66, 11.11], [4.11, 12.66, 3.0], [12.87, 12.29, 2.75]]}}, "density": {"method": "The volume that VASP's r²SCAN+rVV10 gave after the learned potential's quench.", "known_error": "It was about 4% under the measured density in 32 chalcogenide glasses and films.", "g_per_cm3": 4.83}, "thermal_conductivity": {"method": "Calculated by the harmonic theory of Allen and Feldman, in r²SCAN+rVV10 without spin, by our plane-wave PAW DFT code. That relaxed the cell's atoms again at its volume, to 0.003 eV/Å, and found its force constants by perturbation theory, at 300 eV and Γ. They were interpolated to 4×4×4 wavevectors. The long-ranged forces of the Born charges are left out in this cell, where the filled and empty levels at that k-point, which may be a defect's, lie within 0.5 eV, and the levels there are smeared by 0.05 eV. A mode's diffusivity sums its couplings to the others by the heat flux, and we gave that sum's delta function a Gaussian's standard deviation of 0.49 meV, which is four spacings of the lower half of the modes. The modes have Bose–Einstein statistics, and the structure is frozen at every temperature. Anharmonicity, the long free paths of sound waves, any electrons' heat and a film's interfaces are left out.", "known_error": "It usually reads low, and it failed its check on changes. For about 35 chalcogenide glasses and films at room temperature, it gave a median of about 0.75 of the measured value, and 0.6 to 1.15 for eight in ten. Most bulk selenides read about 0.7, as did Ge₂Sb₂Te₅, the best-measured film, while one laboratory's films and two Te-rich glasses mostly read high. It followed the changes among bulk Ge–Ga–Se glasses, but among like tellurides it did worse than assuming none. Other temperatures are unchecked, and many such glasses soften or crystallise below 600 K.", "at_300_k_w_per_m_k": 0.217, "along_x_y_and_z_at_300_k_w_per_m_k": [0.219, 0.21, 0.222], "by_temperature_w_per_m_k": {"100 K": 0.192, "150 K": 0.206, "200 K": 0.212, "250 K": 0.215, "300 K": 0.217, "400 K": 0.219, "500 K": 0.22, "600 K": 0.22}}, "run_times": ["r²SCAN+rVV10 relaxation, perturbation theory and Allen–Feldman sums in our DFT code (97 atoms): 534 s on 16 vCPUs (AMD EPYC)."]}